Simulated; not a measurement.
{"film": "amorphous Ga–Zn oxide (Ga:Zn = 2:1)", "defect": "an oxygen vacancy", "method": "Plane-wave PAW DFT in VASP 6.6.1, with the potentials In_d, Ga_d_GW, Zn, O and H, at 450 eV, in a periodic amorphous cell of about 72 metal atoms, made self-consistent at the one k-point (¼, ¼, ¼). Each run begins with a rough one in PBEsol, which in a charged cell gives a BRMIX warning, as it starts from neutral atoms. Every run is a single point at a structure that r²SCAN relaxed in our DFT code, in a cell that a learned potential had quenched. A defect's structure is a minimum from a search about one site. It needn't be the lowest there, nor its charge the stable one. The cell has one defect for about 100 O, and a uniform background cancels any charge. Its O are matched to the perfect film's by the least movement, which also names any vacant site, and a distance from the defect is from the nearest of that site and its H. r²SCAN and LAK are meta-GGAs, and HSE06 is a screened hybrid. A shift is a core electron's binding energy, as XPS sees it, less its element's mean in the perfect cell. An initial-state shift has no hole, and is that of the depth of r²SCAN's 1s level, for the metals too. A shift with the hole comes from the cost in total energy of taking an electron from one atom's O 1s, In 3d, Ga 2p or Zn 2p shell and out of the cell, while the valence electrons relax, without spin, and the atoms and the other core electrons are held. That cost less the 1s level's depth is set against its mean over eight O, or two atoms of that metal, drawn at random from the perfect cell, and the difference is added to the initial-state shift. A defect's cell is aligned with the perfect one on the levels of the half of the atoms that lie furthest from the defect. The atoms described are any hydroxyl's O, the nearest metal to any H on metal and, where electrons are trapped, the nearby metal or pair of metals whose spheres gain most s electrons in r²SCAN. Beside an H, those must also match the metals that hold the electrons in our DFT code. If that leaves no O or no metal, the most changed one is added, which is that within 4 Å whose 1s level the defect moves most, up or down. In, Ga and Zn count as bonded to O within 2.65, 2.35 and 2.5 Å, and to H within 2.45, 2.2 and 2.25, and H to O within 1.3.", "film's_making": "The film is modelled by 8 cubic, periodic and stoichiometric cells of 168 atoms, with no surface and no hydrogen of their own. A learned potential cooled each from a melt, at 10 K/ps from 1,900 to 700 K, at no pressure. r²SCAN relaxed the cells to zero pressure, though a cube keeps a shear stress of about 1 GPa, and aged them: it put a vacancy (neutral, and +2) or a proton at each O, or a hydride beside each metal atom, relaxed, undid that and relaxed again, and kept any form that was over 0.04 eV lower with no O–O or metal–metal bond. A wider search can still find lower ones. A sputtered or ALD film isn't made so, and its structure may differ.", "known_errors": "An initial-state shift can have the wrong sign beside a defect: in our first 450 or so defects, r²SCAN's hole added 0.4 to 1.0 eV at a hydroxyl, and took 0.3 to 1.0 eV from a metal with trapped electrons, 0.2 ± 0.1 from a hydride's metal and 0.1 ± 0.2 from an O beside a vacancy. Beside a charged defect that was alone, with no free carriers, the shifts would be roughly 0.2 eV higher for each positive charge and lower for each negative one, which can be 100% of them, and that isn't added. The few drawn atoms leave the zero of the shifts with a hole unsure by about 0.04 eV, or 8% of a shift of 0.5 eV. In five defects' cells, a cutoff of 600 eV or four k-points moved r²SCAN's shifts by at most 0.01 eV, or 2% of their mean size. Between gases, such shifts were within about 5% of those of PySCF with all electrons, though each metal had only two or three gases. No larger cell was tried, and no second code has repeated a film.", "lab_check": "Against hydroxyls' measured O 1s shifts in eight crystalline hydroxides and oxyhydroxides, r²SCAN's were 14% (0.16 eV) off on average, mostly too small, which passes our bar of 25%. LAK's and HSE06's were 12% off. In amorphous InGaZnO₄, ZnGa₂O₄ and ZnAl₂O₄, seven separations of O 1s from a metal's line, less the same in that metal's own oxide, were 92% (0.23 eV) off in r²SCAN, which misses that bar, though the sources themselves scatter by 0.1 to 0.3 eV. The shifts of metal–metal bonds in GaSe and InSe had the right sign and were 33% too small, but are too few for a test. No shift at a vacancy or a hydride was checked.", "series": "XPS shifts: oxygen vacancies in amorphous Ga–Zn oxide (Ga:Zn = 2:1)", "cell": {"name": "cell 3, site 103", "atoms_with_no_defect": "Ga48 Zn24 O96", "side_Å": 12.69, "film's_density_g/cm³": 5.08}, "charge": "0", "metals_about_the_vacant_site_in_the_perfect_film": "Ga2Zn", "atoms_within_4_Å_of_the_defect_or_described_below,_by_their_numbers_in_this_cell,_xyz_in_Å": "the vacant site: 0.00 0.00 0.00; Ga 30: -0.37 1.17 0.82; Ga 6: -0.55 -1.37 0.24; Zn 57: 2.15 0.85 -0.34; O 138: -1.09 -1.72 -1.54; O 160: 0.75 2.36 -0.80; O 163: 1.73 1.47 1.50; O 158: 0.72 -2.72 0.56; Ga 42: -2.04 -0.28 -2.09; O 144: 2.83 -0.97 -0.02; O 88: -1.72 2.44 0.40; O 77: -0.64 1.22 2.70; O 162: -1.15 1.27 -2.67; O 85: -3.12 0.09 -0.62; O 111: 1.86 0.60 -2.57; O 102: -1.67 -2.37 1.48; Ga 41: 2.20 -1.98 1.43; Ga 25: 0.56 1.97 -2.64; Zn 49: 1.16 0.70 3.21; O 112: 1.36 -1.26 2.98; Ga 11: -3.39 1.85 -0.06", "atoms": [{"line": "O 1s of atom 102", "is": "the most changed O within 4 Å", "neighbours_(and_how_many_O_each_metal_has)": "Ga at 1.84 Å (4 O), Ga at 1.95 Å (3 O), Zn at 2.03 Å (4 O), Zn at 2.38 Å (5 O)", "from_the_defect_Å": 3.26, "in_the_perfect_film": "Ga at 1.85 Å (4 O), Ga at 1.91 Å (4 O), Zn at 2.07 Å (4 O), Zn at 2.36 Å (5 O)", "moved_from_there_Å": 0.1, "initial-state_shift_in_r²SCAN_eV": 0.1, "of_which_the_change_from_the_perfect_film_eV": -0.18, "shift_with_the_hole_eV": {"r²SCAN": -0.13, "LAK": -0.14, "HSE06": -0.14}}, {"line": "Ga 2p of atom 30", "is": "a metal with a share of the trapped electrons", "neighbours": "O at 1.90, 1.90, 2.23 and 2.30 Å; nearest metal Ga at 2.62 Å", "from_the_defect_Å": 1.48, "in_the_perfect_film": "O at 1.85, 1.87, 1.89, 2.05 and 2.07 Å; nearest metal Zn at 2.72 Å", "moved_from_there_Å": 0.49, "s_electrons_gained_in_r²SCAN": 0.11, "initial-state_shift_in_r²SCAN_eV": 0.56, "of_which_the_change_from_the_perfect_film_eV": 0.52, "shift_with_the_hole_eV": {"r²SCAN": 0.09, "LAK": 0.14, "HSE06": 0.08}}, {"line": "Ga 2p of atom 6", "is": "a metal with a share of the trapped electrons", "neighbours": "O at 1.88, 1.89 and 1.95 Å; nearest metal Ga at 2.62 Å", "from_the_defect_Å": 1.5, "in_the_perfect_film": "O at 1.83, 1.85, 1.86 and 1.91 Å; nearest metal Zn at 2.78 Å", "moved_from_there_Å": 0.4, "s_electrons_gained_in_r²SCAN": 0.08, "initial-state_shift_in_r²SCAN_eV": 0.15, "of_which_the_change_from_the_perfect_film_eV": 0.23, "shift_with_the_hole_eV": {"r²SCAN": -0.3, "LAK": -0.31, "HSE06": -0.33}}], "other_atoms_within_4_Å": {"columns": "the atom (and its neighbours), its distance from the defect in Å, its initial-state shift in r²SCAN, and the change in that from the perfect film, in eV", "rows": ["Zn 57 (5 O, was 6 O) 2.34 0.03 0.37", "O 138 (Ga2Zn) 2.55 -0.06 0.01", "O 160 (Ga3Zn) 2.60 0.36 0.11", "O 163 (Ga2Zn2) 2.72 -0.01 0.05", "O 158 (Ga2Zn) 2.87 -0.46 -0.13", "Ga 42 (4 O) 2.94 0.04 0.00", "O 144 (Ga2Zn) 3.00 0.15 0.11", "O 88 (Ga3) 3.01 0.06 0.12", "O 77 (Ga2Zn) 3.03 -0.17 0.02", "O 162 (Ga3) 3.17 0.12 0.01", "O 85 (Ga3) 3.18 0.58 0.04", "O 111 (Ga3Zn) 3.23 0.50 -0.03", "Ga 41 (4 O) 3.29 -0.09 0.08", "Ga 25 (4 O) 3.34 0.16 0.01", "Zn 49 (4 O) 3.49 -0.15 0.11", "O 112 (GaZn3) 3.51 -0.04 0.14", "Ga 11 (4 O) 3.86 -0.09 0.07"]}, "initial-state_shifts_in_r²SCAN_of_the_cell's_95_O": {"mean_change_from_the_perfect_film_of_the_12_within_4_Å_eV": 0.02, "greatest_eV": {"here": 1.08, "at_the_same_sites_in_the_perfect_film": 1.07}, "number_over_+0.8_eV": {"here": 3, "at_the_same_sites_in_the_perfect_film": 4}}, "mean_seconds_for_one_hole_on_16_vCPUs,_with_the_last_two_starting_from_r²SCAN's_orbitals": {"the start in PBEsol": 182, "r²SCAN": 203, "LAK": 220, "HSE06": 1987}, "run_times": ["r²SCAN ground state, with core levels and field gradients, in VASP, 2 runs (167 to 168 atoms): 557 to 660 s each on 16 vCPUs (AMD EPYC, Intel Xeon).", "single points with a core hole in r²SCAN, then LAK, then HSE06, in VASP, 3 runs (167 atoms): 2,288 to 3,166 s each on 16 vCPUs (Intel Xeon).", "LAK ground state, with core levels and field gradients, in VASP (167 atoms): 635 s on 16 vCPUs (AMD EPYC).", "HSE06 ground state, with core levels and field gradients, in VASP (167 atoms): 3,123 s on 16 vCPUs (Intel Xeon)."]}